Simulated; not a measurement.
{"formula": "LaMg5Ir2", "space_group": "Immm", "property": "surface energy and work function", "of": {"face": "(0 1 1)", "termination": "half a plane of La, with Mg at 0.94 Å beneath it as cut"}, "method": {"name": "r²SCAN on a slab", "program": "dft", "known_error": "In our r²SCAN tests, work functions were 0.2 eV too low on average and up to 0.7 (37 faces of 16 crystals), and five elements' mean surface energies within 21% of measurement; compounds' are untested."}, "notes": ["The surface stress is rough: in our test on one face of a metal, it went from 0.8 to 1.9 N/m with the mesh and the thickness.", "The cut leaves half of one plane on each side, and a face that ends in a whole plane can have very different values.", "The cut breaks 22.3 La–Mg (3.55 to 3.76 Å), 7.4 La–Ir (3.09 Å), 7.4 Mg–Ir (2.70 Å) and 7.4 Mg–Mg (2.86 Å) bonds per nm², for the two new faces together.", "The slab is bare and stoichiometric. A learned potential (PET-OMat) chose its cut and starting positions, from which r²SCAN relaxed it. A reconstruction may have been missed, and no other thickness was tried.", "The values leave out spin–orbit coupling."], "structure": {"cell": {"a": 4.213, "b": 8.243, "c": 9.772}, "sites": [["La", "2a", 0, 0, 0], ["Mg", "2d", 0.5, 0, 0.5], ["Mg", "8l", 0, 0.1804, 0.3296], ["Ir", "4j", 0.5, 0, 0.2313]], "relaxed_in": "r²SCAN", "starting_structure": "a calculated one from the Alexandria database", "slab": {"atoms": 32, "thickness_A": 12.6, "surface_cell": {"a": 4.21, "b": 12.78, "gamma": 90.0}}}, "values": {"surface_energy_J_per_m2": 1.26, "work_function_eV": 3.02, "tensile_surface_stress_averaged_over_directions_N_per_m": 0.5, "outer_atoms_move_out_from_slab_middle_A": {"La": -0.38}}, "ground_state": {"method": "r²SCAN", "program": "dft", "energy_above_hull_meV_per_atom": 13, "magnetic_order": "none"}, "notes_on_the_results": {"notes": ["Another cut of this face gives 1.14 J/m²."]}, "run_times": {"this_property": ["The learned potential PET-OMat, first guess at the structure, which DFT may not use (8 atoms): 8 s on 4 vCPUs (Intel Xeon).", "The learned potential PET-OMat, screening and relaxations of candidate slabs, 4 runs (at most 112 atoms): from 32 s (1 face) to 3.2 min (13 faces) on 16 vCPUs, summing to 5.5 min.", "r²SCAN relaxation in a fixed cell, 4 runs (cell with vacuum): from 25 s (24 atoms, 36 k-points, 4 steps) to 70 s (32 atoms, 27 k-points, 6 steps) on 16 vCPUs (Intel Xeon), summing to 3.6 min.", "r²SCAN single point, 7 runs: from 38 s (24 atoms, 78 k-points, cell with vacuum) to 1.9 min (32 atoms, 65 k-points, cell with vacuum) on 16 vCPUs (Intel Xeon), summing to 8.5 min.", "Together these used 4.7 vCPU-hours.", "These runs were for 4 cuts of its faces together."]}}